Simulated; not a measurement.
{"formula": "PtAgAu", "space_group": "C2/m", "property": "orbital make-up of the electronic states", "method": {"name": "r²SCAN, with Löwdin's projections of the states", "program": "our DFT code", "known_error": "In our tests on 61 crystals, our DFT code and VASP agreed within 0.05 eV on a centre and 1 point on a share nine times in ten, but another choice of orbitals often changes a share by 10 to 60% of itself, and typically moves a centre by 0.1 eV, or by 0.3 for an early metal's d and 0.7 for a metal's p."}, "notes": ["Our DFT code projects the states on free atoms' orbitals, made orthogonal by Löwdin's method, and our own script averages over energy, so counts and shares are approximate.", "A shell's centre is the mean energy of the middle 80% of its filled states, over all its element's atoms, and its marks are the means around their 10% and 90% points. Its count includes its share of the bonds, so a formally empty shell has one too.", "Energies are from the Fermi level, and states are counted down to −12 eV. A shell may have gaps between its marks, so its centre is a mean and needn't be a level. Weight in a distant band can pull a mark far out, and the centre too.", "Densities of states are of both spins, and are converged to about 5%, except beside narrow peaks and in dips. Those at the Fermi level are averaged over about 0.1 eV, so beside a steep edge they take in its tail.", "The rest of the states lies in shells that aren't named, such as most elements' outer s, or in no orbital, as between the atoms. Most metals' empty p shells aren't projected on, so their neighbours' counts and shares take in part of that weight.", "These states are calculated without spin–orbit coupling, which would split Au 5d and Pt 5d."], "structure": {"cell": {"a": 8.942, "b": 4.131, "c": 5.645, "beta": 107.5}, "sites": [["Pt", "4i", 0.166, 0, 0.0796], ["Ag", "4i", 0.4977, 0, 0.246], ["Au", "4i", 0.1689, 0, 0.5865]], "relaxed_in": "r²SCAN", "starting_structure": "a calculated one from the Alexandria database"}, "values": {"filled_shells": {"Pt 5d": {"electrons_per_atom": 9.2, "centre_eV": -2.42, "lower_mark_eV": -5.3, "upper_mark_eV": -0.6}, "Ag 4d": {"electrons_per_atom": 9.8, "centre_eV": -4.46, "lower_mark_eV": -6.0, "upper_mark_eV": -2.4}, "Au 5d": {"electrons_per_atom": 9.7, "centre_eV": -4.23, "lower_mark_eV": -6.1, "upper_mark_eV": -1.9}}, "states_at_the_fermi_level_per_eV_per_atom": 0.37, "mean_states_per_eV_per_atom_in_ranges_from_the_fermi_level": {"−1.5 to 0 eV": 0.97, "−0.3 to 0 eV": 0.53, "0 to 0.3 eV": 0.33, "0 to 1.5 eV": 0.29}, "shares_at_the_fermi_level_percent": {"Pt 5d": 52, "Au 5d": 8, "Ag 4d": 6, "the rest": 34}, "states_at_the_fermi_level_per_eV_per_atom_of_its_element": {"Pt 5d": 0.57, "Ag 4d": 0.07, "Au 5d": 0.089}}, "ground_state": {"method": "r²SCAN", "program": "our DFT code", "energy_above_hull_meV_per_atom": 52, "magnetic_order": "none"}, "notes_on_the_results": {"notes": ["Within 1.5 eV of the Fermi level the density of states, per eV and atom and averaged over about 0.1 eV, is highest (1.35) at −0.75 eV. Within 1.5 eV of the Fermi level it is lowest (0.24) at the upper end of that range."]}, "run_times": {"this_property": ["Our DFT code, r²SCAN single point with density of states (6 atoms, 700 k-points, 3,888-point k-mesh for the density of states): 37 s on 16 vCPUs (Intel Xeon)."]}}